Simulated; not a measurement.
{"formula": "La8Bi4AsTe3", "space_group": "R-3m", "property": "optical response and colour of a metal", "method": {"name": "r²SCAN+rVV10", "program": "dft", "known_error": "In our tests on 21 metals, its reflectance near 633 nm missed the measured one by 4 percentage points in the median, but by 19 to 28 in copper, TiN and AuAl₂, and in an earlier test by 38 in VN."}, "notes": ["The spectrum is that of independent particles, without local fields or spin–orbit coupling. The free electrons' damping isn't calculated, but taken as 0.1 eV. The transitions between bands are smeared by 0.1 eV, and their lifetimes, which would smooth peaks and dips, are left out.", "A reflectance is a flat surface's at normal incidence, and the colour is that of its mirror reflection in daylight. They and ε are means over polarisations. The film is free-standing and has that mean ε, and the sunlight is AM1.5G. The sphere is far smaller than the wavelength, and a value for a range is a mean over photon energy.", "r²SCAN+rVV10 misplaces the f levels of La, so the transitions from or to them are unreliable.", "The lowest plasmon is taken as the first energy at which ε₁ rises through zero with an ε₂ under 2, or under 5 if that zero is sharp. The strongest peak of energy loss can lie far higher."], "values": {"unscreened_plasma_energy_of_free_electrons_eV": 3.37, "polarisation_of_plasmon_and_onset": "none, as they are those of the mean ε", "lowest_plasmon_eV": 1.02, "interband_onset_eV": null, "width_of_clear_window_above_plasmon_eV": 0.22, "reflectance_percent": {"450 nm": 36, "550 nm": 34, "633 nm": 33, "650 nm": 32}, "permittivity_at_633_nm": {"ε1": 9.6, "ε2": 7.0}, "interband_ε2": {"0.5 eV": 3.4, "0.75 eV": 1.3, "1 eV": 0.77, "1.25 eV": 1.1, "1.5 eV": 4.4, "2 eV": 7.0, "3 eV": 10, "5 eV": 10}, "colour_CIELAB": {"L*": 65, "a*": -1, "b*": -2, "C*": 3}, "sunlight_absorbed_by_an_opaque_piece_percent": 64, "daylight_through_a_10_nm_film_percent": 43, "width_of_hyperbolic_range_eV": 0.0, "absorption_of_a_small_sphere_in_water_um2_per_um3": {"400 to 700 nm": 10, "700 to 1350 nm": 7.0}, "mean_interband_ε2_from_800_to_2500_nm": 1.8}, "structure": {"cell": {"a": 9.22, "c": 22.471}, "sites": [["La", "6c", 0, 0, 0.2508], ["La", "18h", 0.1609, 0.8391, 0.5812], ["Bi", "3a", 0, 0, 0], ["Bi", "9e", 0.5, 0, 0], ["As", "3b", 0, 0, 0.5], ["Te", "9d", 0.5, 0, 0.5]], "relaxed_in": "r²SCAN+rVV10", "starting_structure": "a calculated one from the Alexandria database"}, "ground_state": {"method": "r²SCAN+rVV10", "program": "dft", "energy_above_hull_meV_per_atom": 22, "magnetic_order": "none"}, "notes_on_the_results": {"notes": ["The free electrons' plasma energy is 3.37 eV (3.3 across c and 3.4 along c). With the transitions between bands, the lowest plasmon lies at 1.02 eV, where the mean ε₁ rises through zero and ε₂, with the free electrons' part, is 1.8. By axis, the lowest plasmons are: 1.01 eV across c and 1.03 eV along c.", "Up to 8 eV, the mean ε₂ of the transitions between bands has local peaks of 11 at 3.7 eV and 10 at 5.0 eV. It is already over 1 at 0.3 eV, the lowest energy that is looked at, so no onset is given. But it falls under 1 higher up. Counting only energies below 5 eV, it stays there longest from 0.88 eV, and that stretch ends at 1.24 eV. It stays under 1 from the plasmon up to 1.24 eV, which is a clear window of 0.22 eV.", "Between 0.5 and 5 eV, a small sphere of it in water absorbs with its most prominent peak at 0.92 eV, where its cross-section for each volume is 40 μm² per μm³ and ε is −3.2 + 2.4i. The sphere's plasmon needs ε₁ near −3.5 and a small ε₂.", "From 5.17 eV to 5.24 eV, ε₁ is negative for one polarisation and positive for another. But to count as hyperbolic it has to be larger in size than ε₂ in both, and no such range is 0.05 eV wide. Within that stretch it comes nearest at 5.18 eV, where ε is −0.07 + 9.8i across c and 0.02 + 9.7i along c."]}, "run_times": {"this_property": ["r²SCAN+rVV10 single point with independent-particle optics (16 atoms, 5×5×5 k-mesh, 349 bands, k·p interpolation between the k-points): 66 s on 16 vCPUs (AMD EPYC)."]}}